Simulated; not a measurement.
{"formula": "La2InGaO6", "space_group": "P2_1/c", "property": "band gap under pressure", "method": {"name": "r²SCAN, from cells of slightly less and more volume with the shape and atoms relaxed, at 0 K", "program": "dft", "known_error": "In our tests of r²SCAN on nine mostly stiff crystals without moments, the gap's dE/d ln V was on average 1.0 eV from the measured one and its dE/dP 7 meV per GPa, though a soft crystal's error per GPa can be many times that."}, "notes": ["The remaining notes are on the crystal's structure and ground state.", "The gap in r²SCAN is typically 20 to 30% too narrow, by our tests."], "values": {"gap_slope_with_pressure_meV_per_GPa": 58.4, "gap_slope_with_log_volume_eV": -9.84, "least_direct_gap_slope_with_log_volume_eV": -8.8, "hydrostatic_bulk_modulus_GPa": 168}, "structure": {"cell": {"a": 5.632, "b": 5.736, "c": 9.779, "beta": 124.8}, "sites": [["La", "4e", 0.2616, 0.0436, 0.7503], ["In", "2a", 0, 0, 0], ["Ga", "2d", 0.5, 0, 0.5], ["O", "4e", 0.1682, 0.0275, 0.2604], ["O", "4e", 0.2652, 0.6973, 0.048], ["O", "4e", 0.3551, 0.216, 0.051]], "relaxed_in": "r²SCAN", "starting_structure": "a calculated one from the Alexandria database"}, "ground_state": {"method": "r²SCAN", "program": "dft", "energy_above_hull_meV_per_atom": 24, "band_gap_eV": 3.99, "magnetic_order": "none"}, "notes_on_the_results": {"notes": ["With 2% less and more volume (steps of 0.02 in ln V), and the shape and atoms relaxed, the pressure changes by +3.52 and −3.21 GPa, which is a bulk modulus of 168 GPa. Each 1% of volume changes a by 0.25%, b by 0.40% and c by 0.31%, and the angles too.", "The r²SCAN gap changes by +191 meV when squeezed and by −202 meV when stretched, so dE/d ln V is −9.84 eV and dE/dP is 58.4 meV per GPa.", "The least direct gap changes by +177 meV when squeezed and by −175 meV when stretched, so its dE/d ln V is −8.80 eV and its dE/dP is 52.3 meV per GPa."]}, "run_times": {"this_property": ["r²SCAN relaxation in a fixed cell, 7 runs (20 atoms, 150 k-points): from 12 s (1 step) to 27 s (4 steps) on 16 vCPUs (AMD EPYC), summing to 2.5 min.", "r²SCAN single point with band energies, 3 runs (20 atoms, 36 k-points): from 9 s to 11 s (both of those: bands at 58 k-points) on 16 vCPUs (AMD EPYC), summing to 29 s.", "Together these used 47 vCPU-minutes."]}}